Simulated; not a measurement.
{"formula": "CuPdSbS3", "space_group": "P2_12_12_1", "property": "point defect", "of": {"defect": "Pd on Sb's site"}, "method": {"name": "r²SCAN supercell at one k-point, searched from several starting structures in PBEsol, corrected for its size, and set against HSE06's band edges", "program": "VASP 6.6.1, with our DFT code for the band edges and the permittivity, and pydefect 0.10.1 for the correction"}, "notes": ["Charges from +1 to −3 were calculated, in a supercell of 96 atoms whose images lie 12.6 Å apart. There, at one mean-value k-point, away from Γ, VASP relaxed 16 defect structures with PBEsol, and then, with r²SCAN, the best at each charge that the defect held. A relaxation stops, often at its first step in the second functional, once it is predicted to gain under 4 meV more in the first or 8 meV in the second, and that gain is counted. One that runs out of steps may have up to 50 meV left. The size correction (after Kumagai and Oba) uses a static permittivity of 20 to 29 by axis.", "Where Pd has a partly filled d or f shell, its levels are less sure, since r²SCAN misplaces such a shell. This method has missed carriers that trap themselves on low-spin Co in its oxides, so it may miss one on Pd here, and a level near a band edge may in truth be deeper.", "The remaining notes are on the crystal's structure and ground state.", "r²SCAN puts Cu's and Ag's filled d levels too high, so such a compound's gap is typically 0.6 to 1.1 eV too narrow, and can close."], "caution": "Some of these results are doubtful; see the notes after them.", "values": {"host_band_gap_eV": 1.34, "stable_charges": [0, -1], "further_charges_may_be_stable": true, "transition_levels": [{"charges": "0/-1", "above_valence_band_eV": null, "below_conduction_band_eV": null}], "formation_energy_with_fermi_level_at_valence_band_top_eV": {"+1": 1.72, "0": null, "-1": 1.71, "-2": 3.26, "-3": 4.93}, "formation_energy_with_fermi_level_in_mid_gap_eV": 1.04, "growth_for_these_energies": {"favours_the_defect": "most", "chemical_potentials_from_elements_at_0_K_eV": {"Pd": -0.69, "Sb": -0.7}, "in_equilibrium_with": ["solid PdS from the Materials Project", "solid CuS from the Materials Project"]}, "opposite_growth": {"chemical_potentials_from_elements_at_0_K_eV": {"Pd": -0.76, "Sb": -0.21}, "in_equilibrium_with": ["solid Cu₉Sb₄S₁₂ (structure by analogy)", "solid PdSbS from the Materials Project", "solid Sb₂S₃ from the Materials Project"], "adds_to_formation_energy_eV": 0.56}, "unpaired_electrons": {"0": 1, "-1": 0}}, "structure": {"cell": {"a": 5.013, "b": 7.557, "c": 12.714}, "sites": [["Cu", "4a", 0.0266, 0.1184, 0.4361], ["Pd", "4a", 0.0059, 0.6303, 0.7508], ["Sb", "4a", 0.0417, 0.1241, 0.1278], ["S", "4a", 0.2203, 0.1284, 0.9134], ["S", "4a", 0.2284, 0.6295, 0.9161], ["S", "4a", 0.2491, 0.379, 0.7054]], "relaxed_in": "r²SCAN", "starting_structure": "a calculated one from the Open Quantum Materials Database"}, "ground_state": {"method": "r²SCAN", "program": "our DFT code", "energy_above_hull_meV_per_atom": 0, "magnetic_order": "none"}, "notes_on_the_results": {"notes": ["Aligned by the mean electrostatic potential, HSE06's valence-band top lies 0.50 eV below r²SCAN's, and its conduction-band bottom 0.15 eV above r²SCAN's, whose gap is 0.70 eV with the supercell's settings. These values leave out spin–orbit coupling, which narrows the ground state's gap by 0.03 eV. Unless it is said below, a deep level stays put while those edges move, so its depth changes by that edge's shift.", "It isn't clear whether one of its orbitals shifts with a band edge from r²SCAN to HSE06, which leaves its acceptor level (between 0.10 and 0.60 eV above the valence-band top) unsettled.", "At a charge of −1, it has 4 S at 2.31 to 2.48 Å, where Sb had 4 S at 2.52 to 2.87 Å, and lies 1.0 Å off the site. At a charge of 0, with one unpaired electron and 43% of the atoms' spin on one Pd, one S and one Cu, it has 4 S at 2.31 to 2.46 Å, where Sb had 4 S at 2.52 to 2.87 Å, and lies 0.8 Å off the site.", "At a charge of 0 the defect can capture an electron from the conduction-band bottom, which frees 0.74 eV. Its luminescence isn't settled, since its level (0/−1) turns on whether one of its orbitals moves with a band edge, which is in doubt, so these numbers are only for information. The atoms then move, by 2.5 amu^½ Å in mass-weighted distance, and give 0.09 eV to phonons, so the emission peaks at 0.65 eV. Of that relaxation, 0.03 eV is the correction for the cell's size, mostly for the ions' polarisation beyond it. The motion and its forces are only those within the cell. They relax too little within the cell for the phonons' energy to be told from noise, but by a classical estimate the band is 0.16 eV wide at half its height at 300 K. As it came, that energy is 22 meV, for a Huang–Rhys factor of 4.0, which is only for information. The two states' parabolas cross 1.2 eV up, which is the classical barrier to capture without light. Any error in HSE06's gap passes into these energies.", "These numbers aren't settled, and are only for information. With the Fermi level at the valence-band top, the formation energy came out at 1.11 eV at a charge of 0. Counted from the valence-band top, the runs put the level (0/−1) at 0.60 eV.", "At a charge of +1, −2 and −3, where it isn't stable, the last carriers may be the band's own, which only so small a cell holds near the defect. Each charge's spin was chosen at a k-point that splits degenerate levels, and in PBEsol unless another came close there, so a higher one may be the true one. Only the nearest neighbours are listed, so longer bonds may be left out."], "on_the_method": {"known_error": "This sort of defect wasn't checked systematically, but donors' levels deeper than 0.1 eV were 0.4 eV from measured ones on average, and anion vacancies' 0.6 eV; formation energies were 0.5 eV off for Schottky and Frenkel pairs, nearly all in halides, and a like calculation of neutral oxygen vacancies was 0.8 eV off."}}, "run_times": {"this_property": ["Our DFT code, r²SCAN single point (24 atoms, 24 k-points): 25 s on 4 vCPUs (Intel Xeon 6975P-C).", "Our DFT code, HSE06 single point with band energies (24 atoms, 54 k-points, bands at 3 k-points): 5.2 min on 32 vCPUs (Intel Xeon).", "Our DFT code, r²SCAN single point with band energies (24 atoms, 48 k-points, bands at 4 k-points): 47 s on 4 vCPUs (Intel Xeon).", "Our DFT code, r²SCAN DFPT Γ-point phonons, permittivity and Born charges with their ground state (24 atoms, 96 k-points, further k-points of its own for the field's response): 9.1 min on 16 vCPUs (Intel Xeon).", "pydefect, finite-size charge corrections, 19 runs: 2 to 4 s each on 4 vCPUs, summing to 45 s.", "Its runs, timed or not, include those on the perfect crystal, and any on an element, but not those behind its hull of competing phases."]}}